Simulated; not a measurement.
{"title": "Selective deposition: a molecule's loss from a full layer of SiMe₂(nBu)(NMe₂) [butyl(dimethylamino)dimethylsilane] on bare Mo(110), by H₂ [hydrogen]", "notation": "A star marks what is bound to the surface. Where an atom or a bond is called the face's, it may be the layer's.", "scope": "Only a few sorts of loss were searched, and “the by-product” is whatever leaves the layer. The co-reactant has to react within the layer. Any that splits elsewhere on the metal and diffuses in is left out. No other isomer of what leaves was searched.", "series": [{"series": "Selective deposition: a molecule's loss from a layer of SiMe₂(nBu)(NMe₂) [butyl(dimethylamino)dimethylsilane] on each surface, by H₂ [hydrogen]", "what_changes": "the surface"}, {"series": "Selective deposition: a molecule's loss from a layer of each inhibitor on bare Mo(110), by H₂ [hydrogen]", "what_changes": "the inhibitor"}, {"series": "Selective deposition: a molecule's loss from a layer of SiMe₂(nBu)(NMe₂) [butyl(dimethylamino)dimethylsilane] on bare Mo(110), by each co-reactant", "what_changes": "the co-reactant"}], "method": {"slab": "The slab was cut from the bulk crystal, with 4 atomic layers. The lowest 2 are held at the bulk's places. Its pattern was then repeated in a wider cell. It carries a layer of SiC₈H₂₀N from SiMe₂(nBu)(NMe₂), held by C–Mo and N–Mo bonds (SiMe₂(nBu)(NMe₂) → SiC₈H₂₀N* + ½ H₂), with 3 in the cell, or 2.0 per nm². Learned potentials proposed that packing, and it's full by our own criterion. For each sort of loss up to three molecules were tried, from the half that the potential finds better held (or the nearest pairs, for a disulfide), and the easiest is given. A weaker one may go sooner, and the last ones later. For this record DFT relaxed all but the 44 held atoms of the slab's 178 (Mo₈₈Si₃C₂₄H₆₀N₃), in a periodic cell of 12.96 by 13.34 Å at 117° (1.54 nm²) that is 30 Å high.", "dft": "Plane-wave PAW DFT, with a cutoff of 510 eV (around which the plane waves fade out), a 2×2 mesh of k-points shifted from Γ by 0.5 and 0.5 of a step, Gaussian smearing of 0.2 eV and a dipole correction. Each gas is one molecule in a box, at the same cutoff. Structures were converged on r²SCAN+rVV10's own forces, to 0.03 eV/Å unless a doubt says otherwise, by our optimiser, in which a learned potential only chooses the next point. Each energy is then a single point with a search for lower electronic states, magnetic ones included. The values in optB88-vdW, rev-vdW-DF2 and RPBE are such single points on r²SCAN+rVV10's structures, and not those methods' own minima or saddles. RPBE has no dispersion term, so can put a state that dispersion binds, as it does a large adsorbed molecule, far too high.", "search_for_poses": "The bound state is the lowest unreacted one that the searches for reactions met, so only places near the reacting sites were tried.", "search_for_reactions": "The sorts of reaction were chosen by rule, from the molecule's groups and the face's sites. Each was searched with the potential PET-MAD (PET-MAD-S 1.6, learned from r²SCAN without spin), with D3(BJ) added, from many docked starts at a few sites of each kind, by climbing from half-made bonds and by driving them. DFT followed the likeliest paths of the likeliest sorts, going by their tops and by how firmly their products are held. A product is its own path's unless its outcome says otherwise, and a lower one may lie at another site. A saddle has a negative curvature in DFT, and was followed down on both sides. No barrier was searched for between the gas, the bound state and a path's own start. A lower path, or another reaction altogether, may exist.", "warnings": "The optimiser's points go through the program's interface for dynamics, which can warn of a trajectory's energy whenever the search jumps to an unrelated structure. A real change of electronic state at a given structure shows against its single point, and is then listed as a doubt.", "states": "All of these are r²SCAN+rVV10's, unless a key names another method. An atom's number is its place in the cell, and a bonded neighbour is any atom within about 1.3 times the sum of the covalent radii, which at a saddle can be a mere contact. Energies count from the surface before the step, with any arriving gas far away. An imaginary wavenumber is from DFT's curvature along a direction that the optimiser's model gave, so its size is a lower limit. Where a molecule has no bound empty level, its LUMO is a state of its box. The dipole is the whole cell's, and is positive where its positive end is on top. Lists of vibrations hold the other atoms still, and so can give a smaller imaginary one. Positions are those of the molecule and the atoms that hold it, with the vacuum along +z."}, "known_errors": ["This method's transition states missed our check against measurements: r²SCAN+rVV10 put 18 of 19, mostly of small molecules on silicon and metals, lower against the gas than experiments do, and was off by 0.38 eV on average (76% of their mean size, or 3.7 decades in a rate at 250 °C), and rev-vdW-DF2 by 0.30 eV (59%). A second check judged r²SCAN+rVV10's mean errors by pass marks that we fixed beforehand. Its measurements are mostly of small molecules, and its desorptions mostly of weakly bound ones, near 200 K. The 55 free-energy barriers to desorption from metals were 22% off, mostly too high, which passes, but is no better than guessing one value for all (rev-vdW-DF2 was 30% off, mostly too low, and misses). Without Au and Ag r²SCAN+rVV10's error is 32%, which would miss. The 31 on bare oxides and graphite were 18% off, which passes (rev-vdW-DF2 was 29% off, and misses). The 20 prefactors of desorption were 1.5 decades off, mostly too high, which only just passes, but is no better than guessing one value for all. The 16 free-energy barriers to a first reaction on metals were 26% off, mostly too low, which misses (rev-vdW-DF2 was 26% off, mostly too low, and misses). The 14 free-energy barriers to a layer's decomposition on metals were 51% off, mostly too high, which misses, and is no better than guessing one value for all (rev-vdW-DF2 was 50% off, and misses). The worst was four times too high, in a perfect layer that left its fragments no free site, and 3 more layers gave no value. The 10 chances that a precursor reacts at a collision were 4.2 decades off, too high in 8, which misses, and is no better than guessing one value for all (rev-vdW-DF2 was 4.0 decades off, too high in 8, and misses). About half of those references are our estimates from the dose that saturates a face, whereas the calculation is for its best site. The 12 chances that H₂ or CH₄ reacts at a collision with a metal were 1.6 decades off, too high in 12, which passes (rev-vdW-DF2 was 1.0 decades off, too high in 10, and passes). The 43 full layers' densities were 27% off, which misses. On metals the outcome was right for 42 of 43 molecules that react on heating, and 18 of 27 that leave whole, which misses. Another 5 of its slowest cases hadn't ended. No rate was checked for a precursor of Mo, Ru or Hf, on a native oxide, or for any precursor on a layer.", "Outside the rates, energies are electronic ones, extrapolated to no smearing, with no zero-point, thermal or entropy terms and no spin–orbit coupling. They hold for this slab and coverage, and the slab's size wasn't varied for this case.", "The layer is one small, perfect patch, and its neighbours' rearranging adds noise to every energy. A molecule beside a gap, a step or an earlier loss may go much sooner. One that has made further bonds to the face or to its neighbours, which this layer leaves out, may go much later.", "These are calculated steps on ideal slabs, and no forecast of whether or where a film grows, even where the methods agree. A rule that we built on such steps called 22 of 50 published cases of selective deposition rightly (44%), where always saying “no selectivity” gets 25."], "doubts": ["Some of these results are doubtful; see the notes after them."], "reactions": [{"sort": "the group's replacement by the co-reactant", "equation": "C₈H₂₀NSi* + H₂ → SiMe₂(nBu)(NMe₂) + H*", "reacting_bonds": {"where_the_path's_search_began": "at a Mo atom bonded to one C and ten Mo, for the first molecule that was tried", "bonds_to_form": ["H180–C94"], "bonds_to_break": ["H179–H180"], "pairs_that_the_search_drew_together": ["H179–Mo77"], "bonds_free_to_break_or_stay": ["C94–Mo77", "C94–Mo78", "N111–Mo73"]}, "outcome": "One saddle was found on the path. DFT relaxed another start at this site to a minimum with the by-product still adsorbed, and that gives the products on the surface. This path wasn't joined to it.", "doubts": ["Some of these results are doubtful; see the notes after them."], "values": [{"quantity": "energy of the highest saddle, from the reactants apart", "eV": {"r²SCAN+rVV10": -0.07, "optB88-vdW": 0.14, "rev-vdW-DF2": 0.05, "RPBE": 0.25}, "agreement": "The slab's 3 methods with dispersion disagree on the sign, and span 0.21 eV, about a value near zero. RPBE, without dispersion, has the opposite sign to r²SCAN+rVV10."}, {"quantity": "largest rise to a saddle on the path itself", "definition": "The energy of the saddle less that of the path's start.", "eV": {"r²SCAN+rVV10": 1.42, "optB88-vdW": 1.35, "rev-vdW-DF2": 1.33, "RPBE": 1.25}, "agreement": "The slab's 3 methods with dispersion span 0.09 eV, or 6% of r²SCAN+rVV10's value."}, {"quantity": "reaction energy with all the products on the surface, from the reactants apart", "eV": {"optB88-vdW": -0.67, "rev-vdW-DF2": -0.59, "RPBE": -0.39}}, {"quantity": "reaction energy with the by-product in the gas, from the reactants apart", "eV": {"r²SCAN+rVV10": 0.58, "optB88-vdW": 0.75, "rev-vdW-DF2": 0.52, "RPBE": -1.89}, "agreement": "The slab's 3 methods with dispersion agree on the sign, and span 0.23 eV, or 40% of r²SCAN+rVV10's value. RPBE, without dispersion, has the opposite sign to r²SCAN+rVV10."}, {"quantity": "desorption energy of the by-product, which includes the surface's relaxation afterwards, with no barrier searched for"}], "states": [{"state": "the path's start", "is": "a minimum", "energy_eV": -1.49, "lengths_Å": {"H180–C94": 2.62, "H179–H180": 3.13, "H179–Mo77": 2.03, "C94–Mo77": 2.3, "C94–Mo78": 2.4, "N111–Mo73": 2.46}, "bonded_neighbours_Å": {"Mo73": "H180 2.04, N111 2.46, 10 Mo at 2.73 to 3.16", "Mo77": "H180 1.96, H179 2.03, C94 2.30, 10 Mo at 2.71 to 3.20", "Mo78": "H95 2.02, C94 2.40, 10 Mo at 2.60 to 3.21", "C94": "H96 1.11, H95 1.16, Si89 1.86, Mo77 2.30, Mo78 2.40", "N111": "C112 1.47, C110 1.48, Si89 1.83, Mo73 2.46", "H179": "Mo76 1.93, Mo81 2.02, Mo77 2.03", "H180": "Mo72 1.86, Mo77 1.96, Mo73 2.04"}, "bader_charges_e": {"Mo73": 0.28, "Mo77": 0.48, "Mo78": 0.14, "C94": -1.24, "N111": -1.43, "H179": -0.5, "H180": -0.49, "sum over the atoms from the gas": -0.99}, "work_function_eV": 2.81, "dipole_e_Å": 1.75, "other_bonds_since_the_reactants": "Mo72–H180, Mo73–H180, Mo76–H179, Mo77–H180 and Mo81–H179 formed"}, {"state": "the saddle", "is": "a saddle", "energy_eV": -0.07, "lengths_Å": {"H180–C94": 1.37, "H179–H180": 2.93, "H179–Mo77": 2.04, "C94–Mo77": 2.44, "C94–Mo78": 2.68, "N111–Mo73": 2.56}, "angles_deg": {"H179–H180–C94": 81, "Mo77–C94–H180": 48, "Mo78–C94–H180": 78}, "imaginary_wavenumber_per_cm": 1048, "bonded_neighbours_Å": {"Mo73": "N111 2.56, 10 Mo at 2.70 to 3.16", "Mo77": "H180 1.84, H179 2.04, C94 2.44, 10 Mo at 2.69 to 3.18", "Mo78": "H95 2.13, 10 Mo at 2.63 to 3.21, C94 2.68", "C94": "H96 1.09, H95 1.14, H180 1.37, Si89 1.86, Mo77 2.44, Mo78 2.68", "N111": "C112 1.47, C110 1.47, Si89 1.80, Mo73 2.56", "H179": "Mo76 1.93, Mo81 2.02, Mo77 2.04", "H180": "C94 1.37, Mo77 1.84"}, "bader_charges_e": {"Mo73": 0.16, "Mo77": 0.26, "Mo78": 0.04, "C94": -1.04, "N111": -1.45, "H179": -0.51, "H180": -0.09}, "work_function_eV": 2.69, "dipole_e_Å": 1.85, "other_bonds_since_the_reactants": "Mo76–H179 and Mo81–H179 formed"}, {"state": "the path's end", "is": "a minimum", "energy_eV": -0.59, "lengths_Å": {"H180–C94": 1.1, "H179–H180": 2.43, "H179–Mo77": 2.06, "C94–Mo77": 3.53, "C94–Mo78": 3.76, "N111–Mo73": 2.52}, "bonded_neighbours_Å": {"Mo73": "N111 2.52, 10 Mo at 2.71 to 3.21", "Mo77": "H179 2.06, 10 Mo at 2.65 to 3.13", "Mo78": "10 Mo at 2.62 to 3.18", "C94": "H95 1.09, H96 1.10, H180 1.10, Si89 1.86", "N111": "C110 1.48, C112 1.48, Si89 1.82, Mo73 2.52", "H179": "Mo76 1.93, Mo81 2.01, Mo77 2.06", "H180": "C94 1.10"}, "bader_charges_e": {"Mo73": 0.13, "Mo77": 0.09, "Mo78": -0.07, "C94": -0.79, "N111": -1.44, "H179": -0.51, "H180": 0.0}, "work_function_eV": 2.75, "dipole_e_Å": 1.79, "other_bonds_since_the_reactants": "Mo76–H179 and Mo81–H179 formed, and Mo78–H95 parted"}, {"state": "the surface after the step", "is": "a minimum", "lengths_Å": {"H179–Mo77": 2.05}, "bonded_neighbours_Å": {"Mo73": "10 Mo at 2.65 to 3.15", "Mo77": "H179 2.05, 10 Mo at 2.67 to 3.15", "Mo78": "10 Mo at 2.65 to 3.16", "H179": "Mo76 1.94, Mo81 2.01, Mo77 2.05"}, "bader_charges_e": {"Mo73": -0.09, "Mo77": 0.07, "Mo78": -0.08, "H179": -0.51}, "work_function_eV": 3.17, "dipole_e_Å": 1.45, "other_bonds_since_the_reactants": "Mo76–H179 and Mo81–H179 formed"}, {"state": "the leaving gas", "is": "a molecule of SiC₈H₂₁N", "lengths_Å": {"H180–C94": 1.09}, "bonded_neighbours_Å": {"C94": "H95 1.09, H96 1.09, H180 1.09, Si89 1.88", "N111": "C112 1.45, C110 1.45, Si89 1.73", "H180": "C94 1.09"}, "bader_charges_e": {"C94": -0.72, "N111": -1.52, "H180": -0.01}, "homo_lumo_gap_eV": {"r²SCAN+rVV10": 4.73}}, {"state": "the products together on the surface", "bonded_neighbours_Å": {"Mo73": "N111 2.57, 10 Mo at 2.73 to 3.18", "Mo77": "H179 2.04, 10 Mo at 2.64 to 3.15", "Mo78": "10 Mo at 2.64 to 3.18", "C94": "H95 1.09, H96 1.09, H180 1.10, Si89 1.86", "N111": "C112 1.48, C110 1.48, Si89 1.81, Mo73 2.57", "H179": "Mo82 1.94, Mo81 2.00, Mo77 2.04", "H180": "C94 1.10"}, "bader_charges_e": {"Mo73": 0.12, "Mo77": 0.09, "Mo78": -0.02, "C94": -0.81, "N111": -1.44, "H179": -0.5, "H180": 0.01}, "work_function_eV": 2.76, "dipole_e_Å": 1.79}], "vibrations_at_its_top": {"method": "r²SCAN+rVV10, harmonic, with imaginary wavenumbers written as negative", "moving_atoms": "C8H22NSi", "zero_point_energy_less_the_reactants_eV": 0.03, "wavenumbers_per_cm": [3107, 3093, 3089, 3079, 3066, 3050, 3049, 3039, 3025, 3015, 3010, 3008, 2998, 2995, 2982, 2954, 2945, 2918, 2705, 2497, 1650, 1521, 1498, 1487, 1484, 1477, 1471, 1454, 1450, 1443, 1431, 1423, 1419, 1395, 1386, 1368, 1333, 1319, 1313, 1298, 1266, 1248, 1222, 1206, 1189, 1157, 1132, 1092, 1075, 1063, 1052, 1046, 1035, 1011, 936, 895, 883, 877, 848, 813, 787, 778, 765, 733, 726, 680, 668, 616, 609, 440, 422, 397, 392, 372, 349, 319, 297, 288, 268, 248, 247, 229, 221, 198, 183, 173, 146, 142, 113, 101, 93, 76, 72, 56, 26, -1050]}, "positions_Å": {"the saddle": "Mo73 1.19 8.10 12.67; Mo76 -0.75 12.95 12.60; Mo77 -1.14 10.24 12.66; Mo78 -1.60 7.55 12.64; Mo81 -3.47 12.40 12.64; Si89 0.09 8.77 16.08; C90 -0.58 7.85 17.56; H91 -1.22 7.02 17.26; H92 0.21 7.45 18.20; H93 -1.19 8.51 18.18; C94 -1.23 9.08 14.81; H95 -1.77 8.09 14.69; H96 -1.99 9.78 15.16; C97 0.21 13.13 19.24; C98 0.99 12.32 18.22; C99 0.15 11.22 17.56; C100 0.98 10.32 16.64; H101 0.82 13.93 19.66; H102 -0.12 12.50 20.07; H103 -0.68 13.58 18.80; H104 1.86 11.85 18.70; H105 1.40 12.97 17.44; H106 -0.67 11.68 16.99; H107 -0.32 10.63 18.35; H108 1.33 10.88 15.76; H109 1.89 10.01 17.18; C110 2.63 7.87 15.66; N111 1.25 7.70 15.20; C112 0.88 6.28 15.39; H113 2.98 8.89 15.46; H114 3.28 7.19 15.10; H115 2.74 7.65 16.74; H116 -0.17 6.12 15.15; H117 1.08 5.93 16.41; H118 1.52 5.65 14.73; H179 -1.86 11.83 13.71; H180 -0.17 9.46 14.02", "the surface after the step": "Mo73 1.13 8.10 12.60; Mo76 -0.75 12.95 12.60; Mo77 -1.17 10.23 12.62; Mo78 -1.54 7.55 12.61; Mo81 -3.46 12.39 12.65; H179 -1.85 11.81 13.72"}, "notes_on_the_results": {"doubts": ["At the path's start H179–H180 parted already. No saddle was located for that, and one may lie higher.", "One of the potential's lowest adsorbed complexes reacted as DFT relaxed it, by this step or another, so there may be a way with no barrier."]}}], "notes_on_the_results": {"doubts": ["The layer is crowded, in that its weakest molecule gains 1.0 eV less than a lone one in r²SCAN+rVV10. Any one molecule's loss can relieve that, so a fast loss may only thin the layer.", "No bound state of the whole molecule was found."]}, "run_times": ["r²SCAN+rVV10 relaxation, with the learned potential PET-MAD choosing the steps, 9 runs (149 to 180 atoms): 145 to 4,346 s each on 16 vCPUs (AMD EPYC, Intel Xeon).", "r²SCAN+rVV10 single point, with a search for lower electronic states, 15 runs (149 to 180 atoms): 1,045 to 3,651 s each on 16 vCPUs (AMD EPYC, Intel Xeon).", "r²SCAN+rVV10 relaxation of a molecule in the DFT code, with the learned potential PET-MAD choosing the steps, 3 runs (2 to 31 atoms): 15 to 70 s each on 8 vCPUs (AMD EPYC, Intel Xeon).", "r²SCAN+rVV10 single point of a molecule in the DFT code, with a search for lower electronic states, 3 runs (2 to 31 atoms): 15 to 61 s each on 8 vCPUs (AMD EPYC, Intel Xeon).", "search for the step's paths with the learned potential PET-MAD and D3(BJ) (180 atoms): 6,823 s on 32 vCPUs (AMD EPYC).", "r²SCAN+rVV10 search for saddles and their ends in the DFT code, with the learned potential PET-MAD choosing the steps, 7 runs (180 atoms): 3,445 to 23,636 s each on 16 vCPUs (AMD EPYC, Intel Xeon).", "anneals by molecular dynamics, and relaxations with a learned potential, and not DFT, 2 runs (149 atoms): 46 to 52 s each on one shared H100.", "rev-vdW-DF2 single point of a molecule in the DFT code, with a search for lower electronic states, 3 runs (2 to 31 atoms): 9 to 72 s each on 8 vCPUs (AMD EPYC, Intel Xeon).", "optB88-vdW single point of a molecule in the DFT code, with a search for lower electronic states, 3 runs (2 to 31 atoms): 10 to 76 s each on 8 vCPUs (AMD EPYC, Intel Xeon).", "RPBE single point of a molecule in the DFT code, with a search for lower electronic states, 3 runs (2 to 31 atoms): 5 to 40 s each on 8 vCPUs (AMD EPYC, Intel Xeon).", "rev-vdW-DF2 single point, with a search for lower electronic states, 2 runs (178 to 180 atoms): 653 to 694 s each on 16 vCPUs (Intel Xeon).", "optB88-vdW single point, with a search for lower electronic states, 2 runs (178 to 180 atoms): 593 to 883 s each on 16 vCPUs (AMD EPYC, Intel Xeon).", "RPBE single point, with a search for lower electronic states, 2 runs (178 to 180 atoms): 549 to 727 s each on 16 vCPUs (AMD EPYC).", "rev-vdW-DF2 single points on 4 structures in the DFT code, with a search for lower electronic states, 2 runs (180 atoms): 5,726 to 5,955 s each on 16 vCPUs (Intel Xeon).", "optB88-vdW single points on 4 structures in the DFT code, with a search for lower electronic states, 2 runs (180 atoms): 3,190 to 5,105 s each on 16 vCPUs (Intel Xeon).", "RPBE single points on 4 structures in the DFT code, with a search for lower electronic states, 2 runs (180 atoms): 3,293 to 4,354 s each on 16 vCPUs (Intel Xeon).", "r²SCAN+rVV10 force constants by finite differences in the DFT code, 13 runs (149 to 180 atoms): 368 to 5,034 s each on 16 vCPUs (AMD EPYC, Intel Xeon).", "r²SCAN+rVV10 force constants by finite differences in the DFT code, 2 runs (2 to 31 atoms): 29 to 1,590 s each on 8 vCPUs (AMD EPYC)."]}